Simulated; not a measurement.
{"formula": "Eu3Bi4S9", "space_group": "Pnma", "property": "electric field gradients and quadrupole couplings", "method": {"name": "r²SCAN+rVV10", "program": "dft", "known_error": "In our tests on 74 crystals, none a known magnet or with a U, 83 quadrupole couplings lay typically 10% from the measured ones, but small ones can be far off, and in four salts with nearly degenerate d orbitals Fe's Mössbauer splittings were mostly 1.6 to 3 times too large."}, "notes": ["The gradients are for atoms at rest. Vzz is the tensor's principal value of largest size. A coupling is the size of eQVzz/h, for the isotope's tabulated quadrupole moment Q (Stone, IAEA, INDC(NDS)-0833, 2021, and for Bi arXiv:2503.19488). A site's number counts its element's sites in the structure's order. The gradients are calculated with harder PAW data than usual, which can change the gradients at elements other than Bi by about a tenth.", "Spin–orbit coupling is left out, which can move the gradients at and beside Eu and Bi. In our tests it moved some heavy elements' by next to nothing, and Bi's in Bi₂Se₃ by over half.", "We haven't compared a gradient at Eu with measurement, so the known error doesn't cover it.", "The gradients are those of the magnetic state, whose order, uneven filling of the orbitals or slight distortion can give a site a gradient or an asymmetry that the structure's symmetry forbids. Where it makes a site's atoms differ, the largest is given. An NQR line leaves out the hyperfine field of that order, which would split it.", "The remaining notes are on the crystal's structure and ground state.", "r²SCAN can make the volume of a compound of divalent Eu 5% too small."], "caution": "Some of these results are doubtful; see the notes after them.", "structure": {"cell": {"a": 16.599, "b": 4.067, "c": 23.831}, "sites": [["Eu", "4c", 0.0522, 0.25, 0.2318], ["Eu", "4c", 0.1226, 0.25, 0.0563], ["Eu", "4c", 0.321, 0.25, 0.1764], ["Bi", "4c", 0.0913, 0.25, 0.8975], ["Bi", "4c", 0.1649, 0.25, 0.5045], ["Bi", "4c", 0.2583, 0.25, 0.8238], ["Bi", "4c", 0.474, 0.25, 0.8922], ["S", "4c", 0.0472, 0.25, 0.7019], ["S", "4c", 0.1284, 0.25, 0.3461], ["S", "4c", 0.2504, 0.25, 0.9633], ["S", "4c", 0.2511, 0.25, 0.5926], ["S", "4c", 0.301, 0.25, 0.7223], ["S", "4c", 0.3596, 0.25, 0.3054], ["S", "4c", 0.431, 0.25, 0.069], ["S", "4c", 0.4388, 0.25, 0.4686], ["S", "4c", 0.4464, 0.25, 0.6378]], "relaxed_in": "r²SCAN+rVV10", "starting_structure": "a calculated one from the Open Quantum Materials Database"}, "values": {"sites": {"Eu1": {"Vzz_1e21_V_per_m2": -4.37, "asymmetry": 0.86, "isotope": "151Eu", "quadrupole_coupling_size_MHz": 95.4, "highest_NQR_line_MHz": 25.8}, "Eu2": {"Vzz_1e21_V_per_m2": -5.03, "asymmetry": 0.91, "isotope": "151Eu", "quadrupole_coupling_size_MHz": 110, "highest_NQR_line_MHz": 29.5}, "Eu3": {"Vzz_1e21_V_per_m2": null}, "Bi1": {"Vzz_1e21_V_per_m2": -35.3, "asymmetry": 0.28, "Vzz_axis": "along a", "isotope": "209Bi", "quadrupole_coupling_size_MHz": 361, "highest_NQR_line_MHz": 59.7}, "Bi2": {"Vzz_1e21_V_per_m2": -46.4, "asymmetry": 0.12, "Vzz_axis": "at 19° to its shortest bond (to S)", "isotope": "209Bi", "quadrupole_coupling_size_MHz": 473, "highest_NQR_line_MHz": 78.8}, "Bi3": {"Vzz_1e21_V_per_m2": -45.4, "asymmetry": 0.41, "Vzz_axis": "towards a neighbouring S", "isotope": "209Bi", "quadrupole_coupling_size_MHz": 464, "highest_NQR_line_MHz": 76.2}, "Bi4": {"Vzz_1e21_V_per_m2": -37.3, "asymmetry": 0.6, "Vzz_axis": "at 12° to its shortest bond (to S)", "isotope": "209Bi", "quadrupole_coupling_size_MHz": 381, "highest_NQR_line_MHz": 61.5}, "S1": {"Vzz_1e21_V_per_m2": 12.1, "asymmetry": 0.2, "isotope": "33S", "quadrupole_coupling_size_MHz": 20.4, "highest_NQR_line_MHz": 10.2}, "S2": {"Vzz_1e21_V_per_m2": -9.5, "asymmetry": 0.1, "isotope": "33S", "quadrupole_coupling_size_MHz": 15.9, "highest_NQR_line_MHz": 7.98}, "S3": {"Vzz_1e21_V_per_m2": -9.65, "asymmetry": 0.36, "isotope": "33S", "quadrupole_coupling_size_MHz": 16.2, "highest_NQR_line_MHz": 8.27}, "S4": {"Vzz_1e21_V_per_m2": 12.2, "asymmetry": 0.05, "isotope": "33S", "quadrupole_coupling_size_MHz": 20.5, "highest_NQR_line_MHz": 10.3}, "S5": {"Vzz_1e21_V_per_m2": 9.89, "asymmetry": 0.09, "isotope": "33S", "quadrupole_coupling_size_MHz": 16.6, "highest_NQR_line_MHz": 8.31}, "S6": {"Vzz_1e21_V_per_m2": -4.2, "asymmetry": 0.31, "isotope": "33S", "quadrupole_coupling_size_MHz": 7.04, "highest_NQR_line_MHz": 3.58}, "S7": {"Vzz_1e21_V_per_m2": -9.65, "asymmetry": 0.23, "isotope": "33S", "quadrupole_coupling_size_MHz": 16.2, "highest_NQR_line_MHz": 8.17}, "S8": {"Vzz_1e21_V_per_m2": -9.18, "asymmetry": 0.52, "isotope": "33S", "quadrupole_coupling_size_MHz": 15.4, "highest_NQR_line_MHz": 8.04}, "S9": {"Vzz_1e21_V_per_m2": 9.25, "asymmetry": 0.01, "isotope": "33S", "quadrupole_coupling_size_MHz": 15.5, "highest_NQR_line_MHz": 7.76}}}, "ground_state": {"method": "r²SCAN+rVV10", "program": "dft", "energy_above_hull_meV_per_atom": 39, "magnetic_order": "ferromagnetic", "kind_of_order_is_decided_in_this_method": false}, "notes_on_the_results": {"notes": ["In 10²¹ V/m², Vzz comes out as −0.34 (asymmetry 0.94) at Eu3. That isn't given as a value, since it changes much with the k-points.", "By Löwdin's projections, Bi2's p orbital along the axis of Vzz holds 0.86 electrons, and the two across it 0.72 each on average; Bi3's p orbital along the axis of Vzz holds 0.81 electrons, and the two across it 0.72 each on average; Bi4's p orbital along the axis of Vzz holds 0.83 electrons, and the two across it 0.73 each on average. These counts move charge from anions to cations, so they compare only between sites with like neighbours, and to about 0.03 electron. In our tests an imbalance of under 0.2 electron followed the gradient poorly.", "At Eu1, Eu2, S1, S2, S3, S4, S5, S6, S7, S8 and S9, a coarser mesh of k-points may change the gradient by up to a quarter, or by 0.04 × 10²¹ V/m² where it is small.", "Where the asymmetry is near 1, Vzz's sign and axis say little.", "The remaining notes are on the crystal's structure and ground state.", "The magnetic order is undecided, since the lowest states are too close to rank with confidence.", "r²SCAN puts europium's filled 4f states too high, which often closes a gap, and then makes its magnetic order unreliable. In that functional the crystal's electrons nearly fill whole bands, so the real one may well be a semiconductor.", "Spin–orbit coupling takes the ground state's density of states at the Fermi level from 0.61 to 0.13 per eV per atom. So large a change may come from a sharp peak, and is then unreliable.", "r²SCAN+rVV10 can choose the wrong magnetic order in a metal."]}, "run_times": {"this_property": ["r²SCAN+rVV10 single point with electric field gradients, 2 runs (64 atoms, spin-polarised, 800 eV cutoff): 62 min (84 k-points) and 64 min (32 k-points) on 32 vCPUs (Intel Xeon).", "r²SCAN+rVV10 single point, with its SCF unconverged (64 atoms, 72 k-points, spin-polarised): 3.2 h on 16 vCPUs (Intel Xeon).", "r²SCAN+rVV10 single point, out of memory (64 atoms, 72 k-points, spin-polarised): 2 s on 32 vCPUs (Intel Xeon).", "r²SCAN+rVV10 single point (64 atoms, 72 k-points, spin-polarised): 2.2 h on 16 vCPUs (Intel Xeon).", "Together these used 154 vCPU-hours."]}}